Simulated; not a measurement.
{"formula": "KLi2Br3", "space_group": "Immm", "property": "band gap", "method": {"name": "HSE06, without phonons or spin–orbit coupling, but for the values that name the coupling", "program": "dft"}, "structure": {"cell": {"a": 4.178, "b": 5.517, "c": 13.382}, "sites": [["K", "2a", 0, 0, 0], ["Li", "4i", 0, 0, 0.3097], ["Br", "2c", 0.5, 0.5, 0], ["Br", "4j", 0.5, 0, 0.1978]], "relaxed_in": "r²SCAN+rVV10", "starting_structure": "a calculated one from the Alexandria database"}, "values": {"band_gap_eV": 5.54, "gap_type": "direct", "valence_top_at": "Γ", "conduction_bottom_at": "Γ", "least_direct_gap_eV": 5.54, "band_gap_with_spin_orbit_eV": 5.47}, "ground_state": {"method": "r²SCAN+rVV10", "program": "dft", "energy_above_hull_meV_per_atom": 17, "band_gap_eV": 4.98, "magnetic_order": "none"}, "notes_on_the_results": {"notes": ["The gap with spin–orbit coupling is HSE06's, less the 0.07 eV that the coupling takes from the gap in r²SCAN on this structure."], "on_the_method": {"known_error": "In our tests on ten ionic halides to which it gave 4 to 6 eV, HSE06 was 1.1 to 2.6 eV narrower than the measured band gap."}}, "run_times": {"this_property": ["HSE06 single point with band energies (6 atoms, 48 k-points, bands at 4 k-points): 8 s on 16 vCPUs (Intel Xeon).", "r²SCAN single point, 2 runs (6 atoms): 5 s (64 k-points) and 11 s (240 k-points) on 4 vCPUs.", "r²SCAN single point with band energies, 2 runs (6 atoms, 64 k-points): 4 s (bands at 4 k-points) and 7 s (bands at 78 k-points) on 4 vCPUs (Intel Xeon).", "r²SCAN+SOC single point with band energies (6 atoms, 64 k-points, with a search for the band edges over many further k-points): 5 s on 16 vCPUs (Intel Xeon).", "Together these used 5.3 vCPU-minutes.", "Of these, the runs added for a study of the band edges with spin–orbit coupling (methods run: r²SCAN, r²SCAN+SOC) used 3.1 vCPU-minutes.", "A calculation may also rest on runs that weren't added for it."]}}